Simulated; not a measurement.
{"formula": "Li4Sn3Se8", "space_group": "R-3m", "property": "orbital make-up of the electronic states", "method": {"name": "r²SCAN, with Löwdin's projections of the states", "program": "our DFT code", "known_error": "In our tests on 61 crystals, our DFT code and VASP agreed within 0.05 eV on a centre and 1 point on a share nine times in ten, but another choice of orbitals often changes a share by 10 to 60% of itself, and typically moves a centre by 0.1 eV, or by 0.3 for an early metal's d and 0.7 for a metal's p."}, "notes": ["Our DFT code projects the states on free atoms' orbitals, made orthogonal by Löwdin's method, and our own script averages over energy, so counts and shares are approximate.", "A shell's centre is the mean energy of the middle 80% of its filled states, over all its element's atoms, and its marks are the means around their 10% and 90% points. Its count includes its share of the bonds, so a formally empty shell has one too.", "Energies are from the valence-band top, and states are counted down to −17 eV. A shell may have gaps between its marks, so its centre is a mean and needn't be a level. Weight in a distant band can pull a mark far out, and the centre too.", "The shares of the highest filled and the lowest empty state are means over any states that are degenerate with them. Those within 0.3 eV can differ, since a flatter band nearby can outweigh that state.", "The rest of the states lies in shells that aren't named, such as most elements' outer s, or in no orbital, as between the atoms. Most metals' empty p shells aren't projected on, so their neighbours' counts and shares take in part of that weight.", "These states are calculated without spin–orbit coupling, which would split Se 4p and Sn 5p."], "values": {"filled_shells": {"Sn 5s": {"electrons_per_atom": 1.2, "centre_eV": -7.44, "lower_mark_eV": -13.1, "upper_mark_eV": -5.8}, "Sn 5p": {"electrons_per_atom": 2.0, "centre_eV": null, "lower_mark_eV": null, "upper_mark_eV": -2.0}, "Se 4p": {"electrons_per_atom": 4.7, "centre_eV": -1.85, "lower_mark_eV": -4.6, "upper_mark_eV": -0.4}}, "shares_within_0.3_eV_of_the_valence_band_top_percent": {"Se 4p": 97, "Sn 5p": 1, "the rest": 2}, "shares_within_0.3_eV_of_the_conduction_band_bottom_percent": {"Se 4p": 58, "Sn 5s": 33, "Sn 5p": 1, "the rest": 8}, "shares_of_the_highest_filled_state_percent": {"Se 4p": 99, "the rest": 1}, "shares_of_the_lowest_empty_state_percent": {"Se 4p": 61, "Sn 5s": 32, "the rest": 8}}, "structure": {"cell": {"a": 7.771, "c": 20.272}, "sites": [["Li", "3a", 0, 0, 0], ["Li", "3b", 0, 0, 0.5], ["Li", "6c", 0, 0, 0.3683], ["Sn", "9d", 0.5, 0, 0.5], ["Se", "6c", 0, 0, 0.2432], ["Se", "18h", 0.1602, 0.8398, 0.0897]], "relaxed_in": "r²SCAN", "starting_structure": "a calculated one from the Alexandria database"}, "ground_state": {"method": "r²SCAN", "program": "our DFT code", "energy_above_hull_meV_per_atom": 36, "magnetic_order": "none"}, "notes_on_the_results": {"notes": ["Part of Sn 5p lies far down, among the s bands, which pull its lower mark down to −12.6 eV, and can pull its centre too, which comes out at −5.07 eV, so neither is given as a value.", "The remaining notes are on the crystal's structure and ground state.", "At its size, the gap in r²SCAN is typically 20 to 40% too narrow, by our tests, and can be under half the real one."]}, "run_times": {"this_property": ["Our DFT code, r²SCAN single point with density of states (15 atoms, 5×5×5 k-mesh, 9×9×9 k-mesh for the density of states): 13 s on 16 vCPUs (AMD EPYC)."]}}